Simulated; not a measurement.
{"formula": "BaPt2Sn2", "space_group": "P4/nmm", "property": "orbital make-up of the electronic states", "method": {"name": "r²SCAN, with Löwdin's projections of the states", "program": "our DFT code", "known_error": "In our tests on 61 crystals, our DFT code and VASP agreed within 0.05 eV on a centre and 1 point on a share nine times in ten, but another choice of orbitals often changes a share by 10 to 60% of itself, and typically moves a centre by 0.1 eV, or by 0.3 for an early metal's d and 0.7 for a metal's p."}, "notes": ["Our DFT code projects the states on free atoms' orbitals, made orthogonal by Löwdin's method, and our own script averages over energy, so counts and shares are approximate.", "A shell's centre is the mean energy of the middle 80% of its filled states, over all its element's atoms, and its marks are the means around their 10% and 90% points. Its count includes its share of the bonds, so a formally empty shell has one too.", "Energies are from the Fermi level, and states are counted down to −12 eV, or −17 for Ba 5p, Sn 5s and Sn 5p. A shell may have gaps between its marks, so its centre is a mean and needn't be a level. Weight in a distant band can pull a mark far out, and the centre too.", "Densities of states are of both spins, and are converged to about 5%, except beside narrow peaks and in dips. Those at the Fermi level are averaged over about 0.1 eV, so beside a steep edge they take in its tail.", "The rest of the states lies in shells that aren't named, such as most elements' outer s, or in no orbital, as between the atoms. Most metals' empty p shells aren't projected on, so their neighbours' counts and shares take in part of that weight.", "The empty d shell of Ba is projected on for the shares, and not for the counts.", "The d shell of Ba is wide enough to take in part of the neighbours' states, so its weight at the Fermi level can be too high.", "These states are calculated without spin–orbit coupling, which would split Ba 5p, Pt 5d and Sn 5p."], "caution": "The crystal's structure or ground state is in some doubt; see the notes after the results.", "structure": {"origin_choice": 2, "cell": {"a": 4.769, "c": 10.679}, "sites": [["Ba", "2c", 0.25, 0.25, 0.2464], ["Pt", "2a", 0.75, 0.25, 0], ["Pt", "2c", 0.25, 0.25, 0.6245], ["Sn", "2b", 0.75, 0.25, 0.5], ["Sn", "2c", 0.25, 0.25, 0.8801]], "relaxed_in": "r²SCAN", "starting_structure": "a calculated one from the Open Quantum Materials Database"}, "values": {"filled_shells": {"Ba 5p": {"electrons_per_atom": 6.0, "centre_eV": -13.4, "lower_mark_eV": -13.5, "upper_mark_eV": -12.5}, "Pt 5d": {"electrons_per_atom": 9.2, "centre_eV": -3.24, "lower_mark_eV": -4.6, "upper_mark_eV": -1.8}, "Sn 5s": {"electrons_per_atom": 1.5, "centre_eV": -7.54, "lower_mark_eV": -9.4, "upper_mark_eV": -1.9}, "Sn 5p": {"electrons_per_atom": 2.9, "centre_eV": -3.14, "lower_mark_eV": -6.4, "upper_mark_eV": -0.4}}, "states_at_the_fermi_level_per_eV_per_atom": 0.47, "mean_states_per_eV_per_atom_in_ranges_from_the_fermi_level": {"−1.5 to 0 eV": 0.53, "−0.3 to 0 eV": 0.55, "0 to 0.3 eV": 0.45, "0 to 1.5 eV": 0.43}, "shares_at_the_fermi_level_percent": {"Sn 5p": 44, "Pt 5d": 23, "Ba 5d": 21, "Sn 5s": 4, "the rest": 9}, "states_at_the_fermi_level_per_eV_per_atom_of_its_element": {"Ba 5d": 0.49, "Pt 5d": 0.27, "Sn 5s": 0.044, "Sn 5p": 0.52}}, "ground_state": {"method": "r²SCAN", "program": "our DFT code", "energy_above_hull_meV_per_atom": 11, "magnetic_order": "none"}, "notes_on_the_results": {"notes": ["Within 1.5 eV of the Fermi level the density of states, per eV and atom and averaged over about 0.1 eV, is highest (0.63) at −0.95 eV. Within 1.5 eV of the Fermi level it is lowest (0.31) at the upper end of that range.", "The remaining notes are on the crystal's structure and ground state.", "The crystal lies 11 meV per atom above another structure of this formula, one from OQMD in space group P2_1/m."]}, "run_times": {"this_property": ["Our DFT code, r²SCAN single point with density of states, 2 runs (10 atoms, 256 k-points, 1,176-point k-mesh for the density of states): 22 to 24 s each on 16 vCPUs (AMD EPYC).", "Of these, the runs added for the analysis of the shells (methods run: r²SCAN) used 6.4 vCPU-minutes.", "Of these, the runs added for the analysis of the Fermi level (methods run: r²SCAN) used 5.9 vCPU-minutes.", "A calculation may also rest on runs that weren't added for it."]}}